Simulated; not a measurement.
{"film": "organosilicate glass (SiCOH) with CH₂ as a quarter of its bridges", "guest": "Sb", "method": "Plane-wave PAW DFT in our DFT code, at Γ, in fixed periodic cells with one added atom of the guest. Many starts were proposed by a learned potential, and r²SCAN found every structure here, with a cutoff of 330 eV, coarse grids and a held total spin. Energies are single points at those structures, with a free spin and the program's search for lower electronic states, in r²SCAN, r²SCAN+rVV10 and PBEsol at 570 eV, and in HSE06 and DD-PBE0 at 510 eV. (The cutoffs are smooth, and the program's warnings quote their upper ends, 10% higher.) Another method may prefer another site, spin or path than r²SCAN's. DD-PBE0 is PBE0 with 1/ε∞ of exact exchange, here 0.44. A full shell with a wide gap was tested for a magnetic state only in r²SCAN. There is no spin–orbit coupling, and no thermal or zero-point term. A cell's highest filled and lowest empty Kohn–Sham levels are given where they lie at the guest, shifted for its images, which can put them outside the gap.", "cells": "The film is modelled by 5 periodic cells, with no surface, which were chosen from 12 for a low energy and a wide gap. Each was built from chosen groups, with no dangling bond, by Wooten, Winer and Weaire's bond switching on our own rough springs, at a chosen 1.75 g/cm³, so its chemistry is assumed, and a deposited film has more defects. The learned potential PET-MAD-S 1.6 then relaxed each, with or without a brief anneal, and kept whichever of 50 or more local disturbances lowered it, and r²SCAN+rVV10 relaxed it to zero stress. This record uses 3 of them.", "check_against_measurements": "We found no measured energy of solution or charge level to check these against. Ten ions' bonds in silica, two silicate glasses and As₂Se₃ were a mean of 3.7% from those in X-ray absorption, and mostly too long, which missed our mark of 3%. The measured ions have compensating charges nearby, which these lack, and six are in a glass of another composition.", "known_errors": "Cells scatter by a median 0.14 eV, and in 10 trials another seed's first search moved the stablest energy by a mean of 0.15 eV (each about 6% of a typical one), and at worst by 0.65 eV. In cells four times as large, 9 energies at charge +1 moved by a mean of 0.02 eV (about 1%), 16 at +2 by 0.10 eV (2%), and 10 at higher charges by 0.25 eV (5%), and at worst by 0.53 eV. About a tenth of charged sites have a potential that is centred away from the guest, and can be further off. VASP's r²SCAN, at the same structures, differed from 21 energies of solution by a mean of 0.04 eV (1.5%). A search twice as hard found a site over 0.1 eV lower for 16 of 81 charges, and ended that much higher for 3. Real films have rarer and deeper sites, and other defects, than a few small cells do, and their density may differ.", "film_alone": {"atoms_in_a_cell": {"Si": 32, "C": 16, "O": 48, "H": 32}, "density_g_per_cm3": 1.85, "r²SCAN_permittivity_at_Γ_as_a_median_of_three_cells": {"static": 3.51, "optical": 2.25}, "gap_at_Γ_eV": {"r²SCAN": 5.6, "r²SCAN+rVV10": 5.43, "PBEsol": 5.04, "HSE06": 6.34, "DD-PBE0": 8.67}}, "definitions": "An energy of solution is that of moving one atom from its own crystal (rhombohedral Sb, relaxed in each semilocal method on a dense mesh), or from the vacuum, to the lowest site found in a cell. Any electrons go to or from the middle of that method's gap. A real contact sets another Fermi level, and each eV higher adds the charge × 1 eV, so a negative energy needn't mean that the metal dissolves. A charge is the whole cell's, and needn't be the guest's oxidation state. Its images are corrected by Kumagai and Oba's scheme. Charges from −1 to +3 were tried. A learned potential relaxed over 100 starts in a cell, in its voids and its bonds, and at each charge r²SCAN relaxed the lowest few and some others. The guest replaces no atom, so a slow reaction with the film could end lower. A charge has values only if r²SCAN leaves no loose electron, hole or spin in the film in at least half of the cells, though the film's own bonds may take up or give a pair of electrons. A level under 0 or over the gap lies in a band. Two of the film's atoms count as bonded up to 0.33 Å over their covalent radii's sum, unless both are Si, Ge, B or P and they share two or more N, O or C neighbours. A bond is listed as broken or made only if their distance also changes by over 0.5 Å, and a metal's contacts with metals, Si or Ge aren't listed.", "stablest_charge_at_mid-gap": {"r²SCAN": "0", "r²SCAN+rVV10": "0", "PBEsol": "0", "HSE06": "0", "DD-PBE0": "0"}, "its_mean_energy_of_solution_eV": {"from_its_crystal": {"r²SCAN": 2.01, "r²SCAN+rVV10": 1.92, "PBEsol": 2.31}, "from_the_free_atom": {"r²SCAN": -0.53, "r²SCAN+rVV10": -0.87, "PBEsol": -0.79, "HSE06": -0.32, "DD-PBE0": -0.25}}, "references'_moments_μB": {"the_free_atom": 3.0}, "mean_charge_levels_over_the_valence_edge_eV": {"r²SCAN": {"+3/+2": -0.74, "+2/+1": -0.21, "+1/0": 1.79, "0/−1": 4.1}, "r²SCAN+rVV10": {"+3/+2": -0.73, "+2/+1": -0.19, "+1/0": 1.81, "0/−1": 4.05}, "PBEsol": {"+3/+2": -0.59, "+2/+1": -0.27, "+1/0": 1.83, "0/−1": 3.63}, "HSE06": {"+3/+2": -0.08, "+2/+1": 0.36, "+1/0": 2.42, "0/−1": 4.73}, "DD-PBE0": {"+3/+2": 1.2, "+2/+1": 1.6, "+1/0": 3.74, "0/−1": 6.13}}, "methods_agree_on": {"the_stablest_charge": true, "the_sign_from_its_crystal": true, "the_sign_from_the_free_atom": true}, "by_charge": {"−1": {"mean_from_its_crystal_eV": {"r²SCAN": 3.31, "r²SCAN+rVV10": 3.25, "PBEsol": 3.42}, "mean_from_the_free_atom_eV": {"r²SCAN": 0.76, "r²SCAN+rVV10": 0.46, "PBEsol": 0.32, "HSE06": 1.24, "DD-PBE0": 1.55}, "r²SCAN_lowest_sites": {"cell 1": {"from_its_crystal_eV": 3.32, "charge_correction_in_that_eV": 0.48, "film's_bonds_changed": {"broken": {"C–H": 1}}, "neighbours_Å": "H 1.72, C 2.24", "guest's_Bader_charge_e": 0.13, "cell's_moment_μB": 0, "highest_filled_level": {"over_the_film's_valence_edge_eV": 4.62, "share_on_the_guest": 0.56}, "atoms_within_3.6_Å_of_the_guest_xyz": "H -1.07 1.30 -0.34; C 1.78 1.30 0.42; H 2.33 0.70 1.16; H 0.09 -2.41 -1.40; H -2.35 -0.72 -1.60; H 1.17 -0.49 2.88; H 0.05 -3.17 0.17; Si 1.22 2.76 1.33; C -0.33 -3.26 -0.85; H -0.51 2.63 -2.21; Si 2.98 1.52 -0.94; O -0.08 3.48 0.68"}, "cell 2": {"from_its_crystal_eV": 3.37, "charge_correction_in_that_eV": 0.5, "film's_bonds_changed": {"broken": {"Si–C": 1}}, "neighbours_Å": "C 2.21, Si 2.45", "guest's_Bader_charge_e": -0.07, "cell's_moment_μB": 0, "highest_filled_level": {"over_the_film's_valence_edge_eV": 4.69, "share_on_the_guest": 0.65}, "atoms_within_3.6_Å_of_the_guest_xyz": "C 1.18 -1.73 0.70; Si -1.34 -1.60 -1.29; H 2.03 -1.28 1.21; H 0.64 -2.28 1.46; H 1.55 1.79 2.09; O -2.64 -0.86 -1.96; Si 1.96 -2.90 -0.45; O -1.89 -2.97 -0.49; O -3.24 1.37 -0.54; O -0.68 -2.32 -2.63"}, "cell 3": {"from_its_crystal_eV": 3.23, "charge_correction_in_that_eV": 0.48, "film's_bonds_changed": {"broken": {"C–H": 1}}, "neighbours_Å": "H 1.72, C 2.24", "guest's_Bader_charge_e": 0.13, "cell's_moment_μB": 0, "highest_filled_level": {"over_the_film's_valence_edge_eV": 4.69, "share_on_the_guest": 0.54}, "atoms_within_3.6_Å_of_the_guest_xyz": "H 1.64 -0.51 0.11; C -0.27 -0.75 -2.09; H -1.17 -0.21 -2.42; H 0.66 -1.78 2.00; H -1.79 2.10 -0.32; H -1.82 -1.75 2.01; H -1.51 1.66 2.43; Si 1.06 -0.15 -3.18; H 2.25 0.93 2.32; Si -0.69 -2.52 -2.29; H 0.86 1.84 2.86; O 2.54 -0.26 -2.48"}}}, "0": {"mean_from_its_crystal_eV": {"r²SCAN": 2.01, "r²SCAN+rVV10": 1.92, "PBEsol": 2.31}, "mean_from_the_free_atom_eV": {"r²SCAN": -0.53, "r²SCAN+rVV10": -0.87, "PBEsol": -0.79, "HSE06": -0.32, "DD-PBE0": -0.25}, "r²SCAN_lowest_sites": {"cell 1": {"from_its_crystal_eV": 2.0, "film's_bonds_changed": {"broken": {"C–H": 1}}, "neighbours_Å": "H 1.72, C 2.20", "guest's_Bader_charge_e": 0.73, "cell's_moment_μB": 1.0, "guest's_Hirshfeld_moment_μB": 0.83, "highest_filled_level": {"over_the_film's_valence_edge_eV": 1.95, "share_on_the_guest": 0.69}, "lowest_empty_level": {"over_the_film's_valence_edge_eV": 3.8, "share_on_the_guest": 0.66}, "atoms_within_3.6_Å_of_the_guest_xyz": "H 1.25 -0.09 -1.17; C 1.00 -1.40 1.37; H 0.24 -1.59 2.14; H -2.73 1.81 0.46; Si 2.49 -0.59 2.18; Si 1.41 -3.01 0.55; O 3.24 0.32 1.02; O 0.77 -3.19 -0.94"}, "cell 2": {"from_its_crystal_eV": 2.06, "film's_bonds_changed": {"broken": {"C–H": 1}}, "neighbours_Å": "H 1.72, C 2.19", "guest's_Bader_charge_e": 0.75, "cell's_moment_μB": 1.0, "guest's_Hirshfeld_moment_μB": 0.82, "highest_filled_level": {"over_the_film's_valence_edge_eV": 1.67, "share_on_the_guest": 0.65}, "lowest_empty_level": {"over_the_film's_valence_edge_eV": 3.54, "share_on_the_guest": 0.62}, "atoms_within_3.6_Å_of_the_guest_xyz": "H -1.56 -0.26 0.69; C 0.77 0.95 1.81; H 0.60 2.02 1.60; H -0.13 -2.71 -1.25; H 2.82 -1.30 0.94; Si -0.30 0.67 3.31; Si 2.64 0.95 1.97; H -1.99 1.99 2.14"}, "cell 3": {"from_its_crystal_eV": 1.96, "film's_bonds_changed": {"broken": {"C–H": 1}}, "neighbours_Å": "H 1.72, C 2.16", "guest's_Bader_charge_e": 0.71, "cell's_moment_μB": 1.0, "guest's_Hirshfeld_moment_μB": 0.79, "highest_filled_level": {"over_the_film's_valence_edge_eV": 1.74, "share_on_the_guest": 0.62}, "lowest_empty_level": {"over_the_film's_valence_edge_eV": 3.49, "share_on_the_guest": 0.62}, "atoms_within_3.6_Å_of_the_guest_xyz": "H -0.45 -0.45 -1.59; C 2.08 0.14 -0.54; H 2.55 0.65 0.31; H -1.35 -2.61 -0.16; Si 2.38 1.16 -2.08; Si 3.02 -1.44 -0.82; O 1.46 2.50 -2.05"}}}, "+1": {"mean_from_its_crystal_eV": {"r²SCAN": 3.02, "r²SCAN+rVV10": 2.83, "PBEsol": 3.01}, "mean_from_the_free_atom_eV": {"r²SCAN": 0.48, "r²SCAN+rVV10": 0.04, "PBEsol": -0.09, "HSE06": 0.44, "DD-PBE0": 0.35}, "r²SCAN_lowest_sites": {"cell 1": {"from_its_crystal_eV": 2.96, "charge_correction_in_that_eV": 0.45, "film's_bonds_changed": {"broken": {"C–H": 1}}, "neighbours_Å": "H 1.71, C 2.17, O 2.27", "guest's_Bader_charge_e": 1.42, "cell's_moment_μB": 0, "lowest_empty_level": {"over_the_film's_valence_edge_eV": 2.67, "share_on_the_guest": 0.52}, "atoms_within_3.6_Å_of_the_guest_xyz": "H -0.19 1.61 0.53; C -1.76 0.06 -1.27; O -0.87 -0.43 2.06; H -1.67 -0.84 -1.89; O 0.21 1.82 -2.20; O 2.85 0.93 0.89; Si -1.43 1.58 -2.33; O 1.58 -0.34 2.79; O -3.22 0.37 1.13; Si -2.55 -0.52 2.28; Si -3.44 0.06 -0.46; Si 0.13 -0.26 3.48"}, "cell 2": {"from_its_crystal_eV": 3.07, "charge_correction_in_that_eV": 0.44, "film's_bonds_changed": {"broken": {"C–H": 1}}, "neighbours_Å": "H 1.72, C 2.16, O 2.16", "guest's_Bader_charge_e": 1.4, "cell's_moment_μB": 0, "lowest_empty_level": {"over_the_film's_valence_edge_eV": 2.23, "share_on_the_guest": 0.5}, "atoms_within_3.6_Å_of_the_guest_xyz": "H -0.07 0.73 1.56; C 0.02 -2.01 0.80; O 2.09 -0.40 0.34; H -0.29 -2.68 -0.01; Si 1.88 -2.03 1.02; H 0.93 0.94 -2.78; H -2.85 -0.96 1.03; Si -1.11 -2.18 2.29; O 2.59 2.13 0.17; Si 3.34 0.70 0.04; H -2.44 -0.14 2.55; C -2.65 -1.12 2.10"}, "cell 3": {"from_its_crystal_eV": 3.02, "charge_correction_in_that_eV": 0.44, "film's_bonds_changed": {"broken": {"C–H": 1}}, "neighbours_Å": "H 1.70, O 2.14, C 2.16", "guest's_Bader_charge_e": 1.39, "cell's_moment_μB": 0, "lowest_empty_level": {"over_the_film's_valence_edge_eV": 2.41, "share_on_the_guest": 0.5}, "atoms_within_3.6_Å_of_the_guest_xyz": "H -0.08 0.64 1.58; O 1.87 -0.88 0.55; C -0.49 -2.01 0.62; H -0.47 -2.56 -0.33; Si 1.18 -2.27 1.43; H -2.59 1.56 0.77; O 2.18 2.52 0.19; Si 3.42 -0.81 -0.12; O -0.21 3.52 0.73"}}}, "+2": {"mean_from_its_crystal_eV": {"r²SCAN": 6.02, "r²SCAN+rVV10": 5.73, "PBEsol": 5.8}, "mean_from_the_free_atom_eV": {"r²SCAN": 3.48, "r²SCAN+rVV10": 2.94, "PBEsol": 2.7, "HSE06": 3.25, "DD-PBE0": 3.08}, "r²SCAN_lowest_sites": {"cell 1": {"from_its_crystal_eV": 5.94, "charge_correction_in_that_eV": 1.63, "film's_bonds_changed": "none", "neighbours_Å": "O 2.25, O 2.34, O 2.39", "guest's_Bader_charge_e": 1.41, "cell's_moment_μB": 1.0, "guest's_Hirshfeld_moment_μB": 0.75, "highest_filled_level": {"over_the_film's_valence_edge_eV": -1.05, "share_on_the_guest": 0.61}, "lowest_empty_level": {"over_the_film's_valence_edge_eV": 0.69, "share_on_the_guest": 0.64}, "atoms_within_3.6_Å_of_the_guest_xyz": "O -0.22 -1.93 1.14; O 1.39 1.82 0.47; O -1.29 -0.71 -1.88; H -1.88 1.78 -0.71; O 0.54 1.01 2.71; C -1.34 2.10 -1.61; H -0.46 2.68 -1.31; O 0.16 -2.72 -1.33; Si -1.00 0.70 -2.78; Si 0.47 -3.18 0.18; O 0.55 0.47 -3.16; O -2.73 -1.35 1.31; Si -1.52 -1.93 2.23; Si 1.13 2.37 2.03; Si -1.02 -2.31 -2.37; H 2.52 -2.17 0.98"}, "cell 2": {"from_its_crystal_eV": 6.42, "charge_correction_in_that_eV": 1.84, "film's_bonds_changed": "none", "neighbours_Å": "O 2.08, O 2.10", "guest's_Bader_charge_e": 1.44, "cell's_moment_μB": 1.0, "guest's_Hirshfeld_moment_μB": 0.78, "lowest_empty_level": {"over_the_film's_valence_edge_eV": -0.23, "share_on_the_guest": 0.67}, "atoms_within_3.6_Å_of_the_guest_xyz": "O 1.97 0.63 0.20; O 0.49 0.37 -2.01; H -0.89 1.03 2.57; H -0.76 -0.75 2.71; Si 0.20 2.06 -2.37; Si 3.03 -0.57 0.90; O -1.37 2.07 -2.06; C -0.52 0.20 3.19; O 0.40 -2.18 -2.43; H 0.37 3.27 -0.25; Si 1.14 -0.87 -2.99; C 1.09 2.98 -1.03; Si 2.56 2.19 -0.31; O 3.04 -1.73 -0.23; H 1.66 -1.84 2.50; C 2.29 -0.94 2.53; H -1.53 -3.18 0.33"}, "cell 3": {"from_its_crystal_eV": 5.7, "charge_correction_in_that_eV": 1.72, "film's_bonds_changed": {"broken": {"Si–C": 1}, "made": {"Si–O": 1}}, "neighbours_Å": "C 2.13, O 2.28", "guest's_Bader_charge_e": 1.07, "cell's_moment_μB": 1.0, "guest's_Hirshfeld_moment_μB": 0.76, "highest_filled_level": {"over_the_film's_valence_edge_eV": -0.76, "share_on_the_guest": 0.63}, "lowest_empty_level": {"over_the_film's_valence_edge_eV": 1.0, "share_on_the_guest": 0.64}, "atoms_within_3.6_Å_of_the_guest_xyz": "C -0.50 -2.03 -0.42; O 0.94 -0.23 2.06; H -1.28 -1.90 -1.19; H -0.98 -2.46 0.46; H -1.03 1.60 2.09; O -0.34 0.88 -2.72; Si 1.36 1.38 2.57; C -0.21 2.29 2.26; H -0.13 2.95 1.39; Si 0.87 -3.14 -1.08; O 2.18 -2.25 -1.45; O 3.45 -0.44 -0.14; H 2.82 1.95 0.70"}}}, "+3": {"mean_from_its_crystal_eV": {"r²SCAN": 9.56, "r²SCAN+rVV10": 9.18, "PBEsol": 8.91}, "mean_from_the_free_atom_eV": {"r²SCAN": 7.02, "r²SCAN+rVV10": 6.39, "PBEsol": 5.81, "HSE06": 6.5, "DD-PBE0": 6.22}, "r²SCAN_lowest_sites": {"cell 1": {"from_its_crystal_eV": 9.48, "charge_correction_in_that_eV": 3.87, "film's_bonds_changed": "none", "neighbours_Å": "O 2.21, O 2.22, O 2.22, O 2.36, O 2.46", "guest's_Bader_charge_e": 2.07, "cell's_moment_μB": 0, "lowest_empty_level": {"over_the_film's_valence_edge_eV": 0.28, "share_on_the_guest": 0.54}, "atoms_within_3.6_Å_of_the_guest_xyz": "O -1.34 1.60 -0.74; O 0.91 2.02 0.16; O 0.55 0.62 2.06; O 1.36 0.21 -1.92; O -1.76 -0.07 1.71; O 2.79 -0.58 0.05; Si -0.15 2.82 -0.88; Si 1.35 2.10 1.82; Si 2.51 -0.99 -1.53; Si -0.77 0.17 3.02; O -3.12 -0.22 -0.38; O -0.93 -2.69 -1.47; O 1.64 -2.34 -1.47; Si -3.01 -1.01 1.05; Si -3.08 1.36 -0.82; O 0.47 2.65 -2.34"}, "cell 2": {"from_its_crystal_eV": 10.08, "charge_correction_in_that_eV": 3.71, "film's_bonds_changed": {"broken": {"Si–C": 1}, "made": {"Si–O": 2}}, "neighbours_Å": "O 2.03, C 2.11, O 2.30, O 2.58", "guest's_Bader_charge_e": 1.72, "cell's_moment_μB": 0, "lowest_empty_level": {"over_the_film's_valence_edge_eV": 0.66, "share_on_the_guest": 0.5}, "atoms_within_3.6_Å_of_the_guest_xyz": "O 1.96 -0.52 -0.08; C 0.37 1.75 -1.12; O 0.18 -0.67 -2.19; O 1.11 0.66 2.23; H -0.27 2.55 -0.78; H 1.42 2.04 -1.10; Si -0.30 0.92 -2.64; H -1.40 0.02 2.51; O -1.86 0.82 -2.19; H -1.34 -1.73 2.35; Si 2.57 -1.89 0.69; C -1.06 -0.90 3.01; Si 0.79 -0.73 3.18; Si 3.44 0.50 -0.17"}, "cell 3": {"from_its_crystal_eV": 9.11, "charge_correction_in_that_eV": 3.86, "film's_bonds_changed": {"broken": {"Si–C": 1}, "made": {"Si–O": 1}}, "neighbours_Å": "C 2.11, O 2.12, O 2.19", "guest's_Bader_charge_e": 1.68, "cell's_moment_μB": 0, "lowest_empty_level": {"over_the_film's_valence_edge_eV": -0.02, "share_on_the_guest": 0.51}, "atoms_within_3.6_Å_of_the_guest_xyz": "C -1.03 -1.79 -0.42; O 0.17 -0.30 2.09; O 2.06 -0.73 -0.11; H -1.80 -1.47 -1.13; H -1.52 -2.09 0.51; H 1.80 2.26 0.81; Si 0.43 1.36 2.66; O -1.24 0.81 -2.70; Si 2.21 -1.27 -1.76; H -1.99 1.34 2.11; C 1.42 -0.06 -2.97; H -1.15 2.75 1.39; C -1.21 2.09 2.26; H 1.67 0.98 -2.73; O 1.38 -2.63 -1.67; Si -0.04 -3.24 -1.12; C 1.87 2.18 1.90; Si 0.79 -1.70 2.92"}}}}, "run_times": ["the guest's starting places, by geometry alone, 3 runs: 13 to 14 s each on 4 vCPUs (AMD EPYC).", "relaxations with a learned potential, and not DFT, 30 runs (129 atoms): 5 to 35 s each on one shared H100.", "relaxations at each charge, in r²SCAN at the searches' cutoff, in our DFT code, 3 runs (129 atoms): 8,157 to 9,786 s each on 8 vCPUs (Intel Xeon).", "single points in r²SCAN, then r²SCAN+rVV10, then PBEsol, with the search for lower states, in our DFT code, 18 runs (128 to 129 atoms): 54 to 472 s each on 8 vCPUs (AMD EPYC, Intel Xeon).", "single points in HSE06, then DD-PBE0, with the search for lower states, in our DFT code, 3 runs (128 atoms): 14 to 16 s each on one H200.", "single points in HSE06, then DD-PBE0, with the search for lower states, in our DFT code, 15 runs (129 atoms): 15 to 38 s each on one H100.", "relaxations of the film with the guest taken out, in r²SCAN at the searches' cutoff, in our DFT code, 3 runs (128 atoms): 958 to 1,053 s each on 4 vCPUs (Intel Xeon).", "the free atom in r²SCAN, in our DFT code (1 atoms): 38 s on 8 vCPUs (AMD EPYC).", "the free atom in r²SCAN+rVV10, in our DFT code (1 atoms): 64 s on 8 vCPUs (AMD EPYC).", "the free atom in PBEsol, in our DFT code (1 atoms): 25 s on 8 vCPUs (AMD EPYC).", "the free atom in HSE06, in our DFT code (1 atoms): 30 s on 8 vCPUs (AMD EPYC).", "the free atom in DD-PBE0, in our DFT code (1 atoms): 94 s on 8 vCPUs (Intel Xeon).", "the guest's own crystal, relaxed in r²SCAN, in our DFT code (2 atoms): 23 s on 8 vCPUs (AMD EPYC).", "the guest's own crystal, relaxed in r²SCAN+rVV10, in our DFT code (2 atoms): 21 s on 8 vCPUs (AMD EPYC).", "the guest's own crystal, relaxed in PBEsol, in our DFT code (2 atoms): 15 s on 8 vCPUs (AMD EPYC)."]}